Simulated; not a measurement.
{"material": "amorphous SiO₂/largely crystalline HfO₂ with an oxide layer of 75% Ga and 25% Nd", "family": "dipole layers between amorphous silica and largely crystalline hafnia", "design": {"dopant": "Ga", "codopant": "Nd", "share": 25}, "added_cations_1e14_per_cm2": {"Ga": 5.44, "Nd": 1.81}, "method": "Learned potentials made this structure. NEP89 quenched the two films, and PET-MAD relaxed them, and then, with every mass set to 25 u, melted the middle of the stack at 5000 K, held it at 3200 K for 4.5 ps, cooled it to 1400 K in 9 ps and then to 100 K, and relaxed it. r²SCAN in our DFT code at 500 eV (PAW, Γ point, dipole correction) then relaxed it for up to 12 steps, towards 0.12 eV/Å. Atoms tagged 0 stayed where the potentials put them, and those tagged 2 moved as one body. The undoped stacks' and crystalline oxides' values were calculated beforehand in our DFT code, with the same PAW files. A threshold shift is the vacuum step of a blank, which is the same stack with a layer of HfO₂, less this stack's. The learned potential is poor for open 4f shells, so it melted La in place of Nd, and only the DFT relaxation tells the two apart. There Nd is trivalent, with its 4f electrons held in the core, so their levels are left out of the gap.", "check_against_measurements": "This method missed its check: for six elements, differences between mean shifts were 0.32 V off, where 0.25 was allowed and predicting no change gives 0.44. That supports a large change's direction, and not its size. The other quantities are unchecked. No measured shift was compared for Ga. No measured shift was compared for Nd.", "limits": "There is no silicon channel, gate metal or fixed charge, and the layer was put at the interface by hand. The potentials have no explicit long-range electrostatics. PET-MAD's energies favour large dipoles more than r²SCAN's do, so it probably exaggerates differences between layers. The slab's free faces can set its gap. The melt's height is fixed by an assumed volume for each oxide, which the added thickness mostly repeats.", "note": "This is one small glass. Its step scatters from glass to glass by 0.6 to 1.2 V, depending on the layer, so only the mean of many is a prediction. A state's shares are as our DFT code divides it among the atoms, and another division would give other shares.", "caution": "Some of these results are doubtful; see the notes after them.", "zero_of_the_shifts": "The blank only adds HfO₂ to HfO₂, which should shift nothing, yet its vacuum step lies 0.26 ± 0.05 V from that of the stack with no layer, for an unknown cause. So the zero of these shifts is unsure by about that much, and those from the blank were mostly more negative than the measured ones. This layer's mean shift is negative from the blank and positive from the stack with no layer, so the calculation doesn't show which way it moves a threshold.", "threshold_shift_of_all_cells_V": {"mean": -0.177, "standard_error": 0.075, "cells": 128, "mean_from_the_stack_with_no_layer": 0.088}, "r2SCAN": {"vacuum_step_hafnia_less_silica_eV": -2.278, "slab_gap_eV": 3.656, "highest_filled_state_shares": {"O": 0.95, "Si": 0.02, "Hf": 0.0, "Nd": 0.0, "Ga": 0.02}, "lowest_empty_state_shares": {"O": 0.44, "Si": 0.01, "Hf": 0.51, "Nd": 0.02, "Ga": 0.03}, "threshold_shift_V": 0.777, "largest_force_left_eV_per_angstrom": 0.032, "dopants": {"Ga": {"effective_coordination_number": 3.85, "oxygen_bond_angstrom": 1.85, "share_of_its_oxygens_on_Si": 0.78, "share_of_its_oxygens_on_Hf": 0.06}, "Nd": {"effective_coordination_number": 5.97, "oxygen_bond_angstrom": 2.475, "share_of_its_oxygens_on_Si": 0.42, "share_of_its_oxygens_on_Hf": 0.5}}, "Si_O_Si_bridges": 39, "oxygens_on_one_Si": 18, "O_O_bonds": 0}, "structure_from_the_learned_potentials": {"cell_angstrom": [10.5, 10.5, 29.0], "elements": "O Si O O O O Si O O O Si O O O Si O O Si O Si O Si O O O Si O Si Si O Si Si O O O O Si O O O O O Si O O O O O Si Si Si Si O O O O O O O O Si O O Si Si Si O O Si O Si O O Hf O Hf Hf Hf Hf O Hf O Hf Hf O O Hf O Hf O Hf O Hf O O Hf O O O Hf O Hf O O O O O O O O O O Hf O O O O O O O O O O O Hf Hf Hf O Hf O O Hf O O O O Hf O Hf O Hf O O O O Nd Ga O O O Ga O O Ga O O Ga O Ga Ga O Nd O O", "tags": "01010000100110100100010101110100001000111101111011010101101111101001001111221122122112121211222211111221222112212122211112221221111212111222212111111111111111111111", "positions_angstrom": [[2.121, 7.28, 5.319], [6.588, 9.008, 10.007], [10.264, 1.556, 8.054], [4.822, 7.424, 14.128], [2.691, 8.242, 7.809], [8.355, 8.876, 6.874], [4.831, 10.38, 6.203], [0.05, 10.174, 6.094], [8.906, 1.197, 16.408], [6.27, 8.581, 8.442], [0.687, 0.964, 6.831], [10.476, 0.935, 14.048], [1.242, 2.243, 10.006], [10.127, 7.461, 5.69], [2.405, 6.447, 11.032], [0.096, 8.623, 8.106], [5.405, 4.219, 6.469], [5.192, 5.447, 10.29], [1.073, 3.748, 7.659], [0.381, 2.865, 8.814], [3.674, 9.359, 5.625], [9.411, 4.258, 10.978], [3.021, 3.514, 5.796], [7.976, 8.133, 10.316], [0.8, 4.905, 5.335], [5.02, 3.407, 12.541], [6.379, 3.822, 13.324], [9.349, 7.069, 15.88], [0.868, 6.426, 5.903], [4.911, 4.021, 11.016], [1.425, 3.586, 6.084], [3.498, 0.993, 8.426], [4.831, 1.484, 5.729], [4.603, 10.494, 7.795], [8.742, 3.719, 14.195], [6.742, 6.724, 6.712], [9.913, 8.779, 6.644], [4.023, 2.496, 8.028], [3.282, 0.795, 10.034], [2.419, 2.47, 12.195], [7.785, 1.51, 13.03], [7.609, 7.281, 12.781], [6.857, 8.356, 6.956], [3.966, 6.429, 10.664], [2.014, 4.876, 11.12], [9.776, 3.843, 9.471], [6.613, 5.929, 10.874], [1.055, 6.288, 7.522], [1.605, 3.876, 12.305], [7.92, 6.803, 11.223], [1.317, 7.613, 8.412], [0.476, 10.163, 13.141], [0.813, 2.128, 5.681], [1.016, 0.519, 16.316], [2.126, 0.716, 7.573], [8.866, 8.48, 15.286], [1.386, 0.166, 11.867], [6.137, 9.443, 5.96], [8.081, 3.556, 11.489], [1.506, 7.226, 9.942], [10.316, 1.388, 15.615], [0.01, 3.686, 12.033], [3.956, 4.209, 13.539], [5.452, 5.758, 7.082], [7.806, 3.107, 13.049], [3.242, 7.932, 6.291], [4.287, 6.706, 6.476], [9.717, 9.326, 12.618], [4.372, 2.923, 6.485], [5.309, 5.519, 8.689], [2.113, 1.352, 11.032], [2.128, 7.123, 12.436], [1.029, 9.734, 20.037], [7.697, 5.668, 18.102], [2.661, 3.369, 21.66], [4.412, 4.783, 22.146], [4.398, 5.664, 18.167], [9.657, 3.356, 19.602], [4.411, 10.03, 22.159], [6.166, 5.895, 21.865], [6.162, 8.343, 19.476], [9.66, 3.365, 21.664], [0.911, 4.781, 22.146], [2.763, 8.274, 19.585], [6.011, 6.903, 17.942], [2.661, 0.643, 21.863], [9.673, 8.516, 19.576], [4.41, 8.656, 23.631], [1.135, 0.381, 18.308], [7.907, 3.408, 23.618], [4.515, 0.549, 18.208], [6.202, 9.67, 17.928], [9.662, 2.114, 23.247], [2.66, 8.617, 21.676], [4.408, 3.411, 23.616], [0.912, 10.029, 22.159], [8.149, 6.063, 16.23], [8.097, 7.255, 19.342], [9.668, 4.697, 18.104], [0.963, 5.822, 18.3], [4.451, 9.739, 19.942], [7.913, 4.781, 22.149], [0.911, 6.215, 23.676], [0.421, 2.94, 15.767], [4.412, 0.972, 23.676], [6.158, 3.371, 21.662], [6.159, 8.618, 21.676], [0.951, 4.543, 20.03], [7.871, 4.485, 20.02], [0.912, 0.971, 23.677], [0.914, 3.41, 23.616], [10.288, 7.21, 17.233], [2.662, 7.362, 23.255], [2.721, 6.884, 18.013], [7.917, 6.215, 23.679], [9.661, 0.638, 21.868], [6.163, 0.643, 21.865], [0.829, 7.238, 19.712], [10.284, 6.271, 14.714], [8.176, 1.985, 19.356], [0.698, 2.032, 19.413], [9.663, 5.893, 21.861], [9.659, 8.614, 21.674], [4.411, 6.216, 23.675], [6.223, 3.022, 19.521], [7.91, 10.028, 22.161], [6.162, 2.119, 23.246], [6.766, 0.066, 10.412], [2.662, 3.114, 19.547], [4.307, 4.495, 19.898], [4.993, 1.783, 12.443], [2.662, 2.12, 23.245], [2.748, 1.728, 18.03], [2.66, 5.895, 21.86], [4.45, 7.198, 19.821], [4.284, 4.927, 16.204], [7.877, 0.464, 18.025], [7.912, 0.97, 23.681], [9.663, 7.361, 23.255], [0.912, 8.656, 23.631], [6.163, 7.364, 23.256], [7.875, 9.744, 19.975], [7.907, 8.655, 23.632], [2.54, 6.809, 15.234], [6.184, 1.68, 17.939], [3.006, 2.912, 15.809], [8.278, 8.899, 13.609], [2.761, 9.579, 17.98], [9.74, 9.973, 18.204], [1.376, 9.141, 14.106], [4.028, 5.808, 14.595], [4.457, 1.983, 19.766], [4.122, 0.655, 16.153], [5.783, 8.033, 12.744], [6.164, 4.362, 18.066], [6.578, 9.641, 13.342], [1.283, 7.21, 13.992], [1.54, 4.379, 13.859], [6.45, 0.656, 12.135], [10.348, 4.294, 14.566], [9.249, 5.884, 11.097], [3.291, 9.12, 15.569], [5.441, 8.462, 11.033], [2.435, 4.325, 17.929]]}, "structure_after_r2SCAN": {"cell_angstrom": [10.5, 10.5, 29.0], "elements": "O Si O O O O Si O O O Si O O O Si O O Si O Si O Si O O O Si O Si Si O Si Si O O O O Si O O O O O Si O O O O O Si Si Si Si O O O O O O O O Si O O Si Si Si O O Si O Si O O Hf O Hf Hf Hf Hf O Hf O Hf Hf O O Hf O Hf O Hf O Hf O O Hf O O O Hf O Hf O O O O O O O O O O Hf O O O O O O O O O O O Hf Hf Hf O Hf O O Hf O O O O Hf O Hf O Hf O O O O Nd Ga O O O Ga O O Ga O O Ga O Ga Ga O Nd O O", "tags": "01010000100110100100010101110100001000111101111011010101101111101001001111221122122112121211222211111221222112212122211112221221111212111222212111111111111111111111", "positions_angstrom": [[2.121, 7.28, 5.319], [6.62, 9.068, 9.974], [10.264, 1.556, 8.054], [4.806, 7.539, 14.031], [2.691, 8.242, 7.809], [8.355, 8.876, 6.874], [4.831, 10.38, 6.203], [0.05, 10.174, 6.094], [9.157, 1.218, 16.201], [6.27, 8.581, 8.442], [0.687, 0.964, 6.831], [10.586, 0.995, 13.826], [1.283, 2.289, 9.992], [10.127, 7.461, 5.69], [2.486, 6.436, 10.98], [0.096, 8.623, 8.106], [5.405, 4.219, 6.469], [5.263, 5.465, 10.279], [1.073, 3.748, 7.659], [0.381, 2.865, 8.814], [3.674, 9.359, 5.625], [9.453, 4.322, 10.976], [3.021, 3.514, 5.796], [8.004, 8.191, 10.292], [0.8, 4.905, 5.335], [5.107, 3.436, 12.508], [6.435, 3.838, 13.346], [9.465, 7.154, 15.752], [0.868, 6.426, 5.903], [5.028, 4.026, 10.983], [1.425, 3.586, 6.084], [3.498, 0.993, 8.426], [4.831, 1.484, 5.729], [4.603, 10.494, 7.795], [8.825, 3.748, 14.208], [6.742, 6.724, 6.712], [9.913, 8.779, 6.644], [4.023, 2.496, 8.028], [3.336, 0.826, 10.034], [2.413, 2.454, 12.208], [7.854, 1.55, 13.016], [7.65, 7.344, 12.757], [6.857, 8.356, 6.956], [4.054, 6.453, 10.678], [2.122, 4.855, 11.037], [9.786, 3.848, 9.481], [6.673, 5.982, 10.85], [1.055, 6.288, 7.522], [1.688, 3.917, 12.262], [7.972, 6.866, 11.198], [1.317, 7.613, 8.412], [0.502, 10.17, 12.97], [0.813, 2.128, 5.681], [1.279, 0.528, 16.019], [2.126, 0.716, 7.573], [8.984, 8.587, 15.215], [1.415, 0.129, 11.702], [6.137, 9.443, 5.96], [8.135, 3.628, 11.522], [1.541, 7.222, 9.94], [10.541, 1.413, 15.395], [0.075, 3.793, 12.034], [4.007, 4.25, 13.443], [5.452, 5.758, 7.082], [7.872, 3.146, 13.07], [3.242, 7.932, 6.291], [4.287, 6.706, 6.476], [9.714, 9.362, 12.497], [4.372, 2.923, 6.485], [5.309, 5.519, 8.689], [2.146, 1.377, 10.992], [2.247, 7.077, 12.404], [1.329, 9.691, 19.725], [7.953, 5.644, 17.896], [2.942, 3.324, 21.349], [4.693, 4.738, 21.835], [4.686, 5.657, 17.924], [9.933, 3.308, 19.291], [4.692, 9.986, 21.848], [6.447, 5.85, 21.555], [6.426, 8.33, 19.191], [9.941, 3.321, 21.353], [1.192, 4.736, 21.835], [3.037, 8.244, 19.287], [6.281, 6.88, 17.701], [2.942, 0.598, 21.552], [9.952, 8.442, 19.236], [4.691, 8.612, 23.32], [1.404, 0.343, 18.02], [8.188, 3.363, 23.308], [4.796, 0.534, 17.865], [6.469, 9.636, 17.626], [9.943, 2.07, 22.937], [2.942, 8.572, 21.365], [4.689, 3.366, 23.306], [1.193, 9.984, 21.848], [8.298, 6.109, 16.029], [8.327, 7.218, 19.151], [9.927, 4.666, 17.797], [1.215, 5.793, 18.03], [4.699, 9.718, 19.626], [8.194, 4.736, 21.838], [1.192, 6.17, 23.366], [0.644, 2.947, 15.575], [4.693, 0.927, 23.365], [6.439, 3.326, 21.351], [6.44, 8.574, 21.365], [1.217, 4.513, 19.726], [8.158, 4.439, 19.73], [1.193, 0.926, 23.367], [1.195, 3.365, 23.306], [10.388, 7.269, 17.135], [2.943, 7.317, 22.944], [2.978, 6.806, 17.817], [8.198, 6.17, 23.369], [9.942, 0.593, 21.557], [6.444, 0.599, 21.555], [1.094, 7.191, 19.46], [10.377, 6.345, 14.596], [8.443, 1.951, 19.085], [0.956, 1.989, 19.124], [9.944, 5.848, 21.551], [9.94, 8.57, 21.364], [4.692, 6.171, 23.364], [6.508, 2.966, 19.218], [8.191, 9.984, 21.85], [6.443, 2.074, 22.936], [6.83, 0.123, 10.378], [2.924, 3.079, 19.244], [4.542, 4.465, 19.614], [5.045, 1.815, 12.43], [2.943, 2.075, 22.934], [3.004, 1.674, 17.768], [2.941, 5.85, 21.55], [4.728, 7.18, 19.571], [4.464, 4.966, 15.992], [8.138, 0.414, 17.763], [8.193, 0.925, 23.37], [9.944, 7.316, 22.944], [1.193, 8.612, 23.32], [6.444, 7.319, 22.946], [8.148, 9.72, 19.666], [8.188, 8.61, 23.322], [2.586, 6.899, 15.192], [6.471, 1.648, 17.637], [3.163, 2.951, 15.587], [8.315, 8.982, 13.556], [3.017, 9.517, 17.625], [10.021, 9.954, 17.924], [1.411, 9.167, 13.931], [4.036, 5.9, 14.472], [4.738, 1.958, 19.438], [4.333, 0.735, 15.851], [5.839, 8.107, 12.683], [6.425, 4.336, 17.803], [6.621, 9.709, 13.312], [1.356, 7.253, 13.908], [1.644, 4.492, 13.794], [6.52, 0.716, 12.096], [10.441, 4.348, 14.474], [9.303, 5.948, 11.074], [3.356, 9.261, 15.25], [5.459, 8.551, 10.997], [2.618, 4.245, 17.612]]}, "notes_on_the_results": {"known_limit": "Where our DFT code holds a lanthanide's 4f shell in the core, it uses pslibrary's PAW files with an added f projector. That projector was set by agreement with VASP, so a repeat in VASP isn't wholly independent. "}, "run_times": ["melt and quench of 2 cells with the learned potential PET-MAD, 64 runs (164 atoms): 2,640 to 5,559 s each on 4 vCPUs (AMD EPYC, Intel Xeon).", "r²SCAN relaxation in our DFT code, 128 runs (164 atoms): 117 to 1,167 s each on 16 vCPUs (AMD EPYC, Intel Xeon).", "HSE06 single point in our DFT code, 4 runs (164 atoms): 481 to 775 s each on 16 vCPUs (AMD EPYC, Intel Xeon)."]}